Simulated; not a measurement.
{"formula": "Ni4Pt3", "space_group": "I4/mmm", "property": "electric field gradients and quadrupole couplings", "method": {"name": "r²SCAN", "program": "our DFT code", "known_error": "These runs use our DFT code's usual PAW data, as the ground state did."}, "notes": ["The gradients are for atoms at rest. Vzz is the tensor's principal value of largest size. A coupling is the size of eQVzz/h, for the isotope's tabulated quadrupole moment Q (Stone, IAEA, INDC(NDS)-0833, 2021). A site's number counts its element's sites in the structure's order.", "Spin–orbit coupling is left out, which can move the gradients at and beside Pt. In our tests it moved some heavy elements' by next to nothing, and Bi's in Bi₂Se₃ by over half.", "The gradients are those of the magnetic state, whose order, uneven filling of the orbitals or slight distortion can give a site a gradient or an asymmetry that the structure's symmetry forbids. Where it makes a site's atoms differ, the largest is given. An NQR line leaves out the hyperfine field of that order, which would split it.", "The remaining notes are on the crystal's structure and ground state.", "r²SCAN can give a metal moments that are too large, or that the real one lacks, and can choose the wrong order."], "caution": "Some of these results are doubtful; see the notes after them.", "structure": {"cell": {"a": 2.697, "c": 24.522}, "sites": [["Ni", "4e", 0, 0, 0.1348], ["Ni", "4e", 0, 0, 0.4265], ["Pt", "2a", 0, 0, 0], ["Pt", "4e", 0, 0, 0.293]], "relaxed_in": "r²SCAN", "starting_structure": "a calculated one from the Alexandria database"}, "values": {"sites": {"Ni1": {"Vzz_1e21_V_per_m2": 1.81, "asymmetry": 0.0, "isotope": "61Ni", "quadrupole_coupling_size_MHz": 7.07, "highest_NQR_line_MHz": 3.54}, "Ni2": {"Vzz_1e21_V_per_m2": 0.77, "asymmetry": 0.0, "isotope": "61Ni", "quadrupole_coupling_size_MHz": 3.03, "highest_NQR_line_MHz": 1.51}, "Pt1": {"Vzz_1e21_V_per_m2": 5.6, "asymmetry": 0.0, "Vzz_axis": "along c"}, "Pt2": {"Vzz_1e21_V_per_m2": 2.91, "asymmetry": 0.0, "Vzz_axis": "along c"}}}, "ground_state": {"method": "r²SCAN", "program": "our DFT code", "energy_above_hull_meV_per_atom": 59, "magnetic_order": "ferromagnetic", "kind_of_order_is_decided_in_this_method": false}, "notes_on_the_results": {"notes": ["At Pt2, a coarser mesh of k-points changes the gradient by 6%.", "By Löwdin's projections in our DFT code, Pt1's d orbitals hold 9.05 electrons, and dxy + dx²−y² − (dxz + dyz)/2 − dz² is −0.09, with z along the axis of Vzz; Pt2's d orbitals hold 9.01 electrons, and dxy + dx²−y² − (dxz + dyz)/2 − dz² is −0.07, with z along the axis of Vzz. These counts move charge from anions to cations, so they compare only between sites with like neighbours, and to about 0.03 electron. A positive imbalance makes Vzz more positive, but uneven p orbitals, which aren't counted, often outweigh it.", "The gradient at Pt1 and Pt2 is what is left of large parts that cancel.", "The gradient at Ni1 and Ni2 is less sure than the known error says. In our repeats of gradients over 0.3 × 10²¹ V/m² that passed our other checks, our DFT code's and VASP's sizes differed by over a quarter at 17 of 48 sites of Ni, against 4% of the sites of most other elements.", "At Ni1 and Ni2, a coarser mesh of k-points may change the gradient by up to a quarter, or by 0.04 × 10²¹ V/m² where it is small.", "We haven't compared a gradient at Pt1 and Pt2 with measurement, so the known error doesn't cover it.", "The remaining notes are on the crystal's structure and ground state.", "Another structure of this formula, one from Alexandria in space group Immm, lies 53 meV per atom below the crystal.", "The magnetic order is undecided, since the lowest states are too close to rank with confidence."]}, "run_times": {"this_property": ["Our DFT code, r²SCAN single point with electric field gradients (7 atoms, 4,608 k-points, spin-polarised): 2.1 min on 16 vCPUs (Intel Xeon).", "Our DFT code, r²SCAN single point with electric field gradients on a coarser k-mesh as a check (7 atoms, 2,187 k-points, spin-polarised): 1.7 min on 4 vCPUs (Intel Xeon).", "Our DFT code, r²SCAN single point (7 atoms, 968 k-points, spin-polarised): 2.1 min on 4 vCPUs (AMD EPYC).", "Together these used 49 vCPU-minutes."]}}